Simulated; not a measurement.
{"formula": "CdMoTeO6", "space_group": "P-42_1m", "property": "each d shell's own U and V, and the gap and moments with them", "method": {"name": "linear response for U and V, starting from the crystal as relaxed in r²SCAN+rVV10", "program": "dft", "settings": {"element": "Mo"}, "run_in": "PBEsol+U+V", "as_run": ["The DFT code calculated U and V by linear response in PBEsol, without spin and with no atom moved, and repeated that until they were self-consistent."], "by_quantity": ["band gap: PBEsol with its own U and V"], "in_general": "U, the repulsion within a d shell, and V, that with the ligands' p shells, come from their occupations' response to shifted levels, self-consistently in PBEsol, on the ground state's structure and magnetic order. A U belongs to its functional and orbitals, here the 2+ ions'. Gaps missed measured ones by 0.7 eV on average. A 3d oxide's valence top can be falsely O p, as in LiCoO₂. The DFT code calculates the states, their responses and each U and V. Our own scripts take means, gaps and orbitals' shares from its outputs, and the middle of any V that it gives only as a range.", "caveats": ["U and V are calculated, but the orbitals on which they act were chosen here partly for giving gaps nearer to some measured ones, perhaps including this crystal's."]}, "notes": ["The DFT code calculated U and V by linear response in PBEsol, without spin and with no atom moved, and repeated that until they were self-consistent."], "values": {"mean_U_by_linear_response_in_eV": 4.34, "mean_V_to_the_ligands_by_linear_response_in_eV": 1.31, "band_gap_by_PBEsol+U+V_in_eV": 3.57, "largest_moment_of_an_atom_by_PBEsol+U+V_in_μB": 0, "d_share_of_the_valence-band_top_by_PBEsol+U+V_in_%": 1}, "structure": {"cell": {"a": 5.261, "c": 8.991}, "sites": [["Cd", "2a", 0, 0, 0], ["Mo", "2c", 0, 0.5, 0.3155], ["Te", "2c", 0, 0.5, 0.7383], ["O", "4e", 0.1821, 0.6821, 0.4321], ["O", "4e", 0.2823, 0.7823, 0.7869], ["O", "4e", 0.306, 0.806, 0.1258]], "relaxed_in": "r²SCAN+rVV10", "starting_structure": "a measured one from the Crystallography Open Database"}, "notes_on_the_results": {"notes": ["U: Mo 4.34 eV. V: Mo–O 1.23 eV at 1.71 Å and 1.39 eV at 1.86 Å.", "Raising the d levels of one Mo atom drives electrons out of its shell at 0.457 per eV with the potential held, and at 0.160 once the other electrons have responded. U is roughly the difference of those two rates' reciprocals.", "Occupations of the natural d orbitals, out of 1: Mo, 3.89 electrons, 0.42, 0.40, 0.37 × 3 of each spin.", "Band gap: U and V give 3.57 eV, the same U alone gives 3.18 eV, and plain PBEsol gives 3.09 eV.", "Within 0.3 eV of the k-mesh's band edges, the valence band is 79% O p and 7% Te p, and the conduction band 38% Mo d, 28% Te p and 23% O p. Here d is counted on the 2+ ions' orbitals."]}, "run_times": {"this_calculation": ["PBEsol+U+V self-consistent Hubbard parameters by DFPT with ground states and bands (18 atoms, 8 k-points, 8-point q-mesh): 2.9 min on 16 vCPUs (AMD EPYC)."]}}